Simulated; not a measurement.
{"material": "amorphous Sc₀.₆Y₀.₄O₁.₅ on GaN", "family": "amorphous insulators on GaN and silicon carbide", "design": {"channel": "GaN", "host": "Sc", "guest": "Y", "share": 0.4, "nitrogen": 0}, "what": "one periodic stack of partly crystallised Sc₀.₆Y₀.₄O₁.₅ and GaN(0001), with two interfaces", "formula": "Ga120Sc25Y17H18N120O72", "method": "Quenched from the melt with the learned potential PET-MAD, and partly relaxed in r²SCAN with the channel's inner planes held. The barriers use this stack's line-up, HSE06 edges for the channel, and dielectric-dependent PBE0 edges for the vibrating glass. The channel is two mirrored halves, whose backs are capped with hydrogen and face each other across a gap.", "check_against_measurements": {"summary": "Barriers for holes were compared with 18 photoemission values from three groups, mostly of simple oxides on GaN. A change of insulator within one group's values was 0.63 eV off, against 1.03 eV for predicting no change, but among the metal oxides alone it was hardly better than predicting no change. Barriers for electrons failed the same check (1.6 eV off, no better than no change), and oxynitrides, the interface's own dipole and the other properties are unchecked.", "properties": {"barrier for holes": {"bar": "missed, with an error in a change of 0.63 eV, where 0.5 was allowed and predicting no change gives 1.03", "least_change_taken_as_resolved": "0.65 eV"}}, "failed": {"barrier for electrons": "an error in a change of 1.63 eV, against a bar of 0.50 and 1.60 for predicting no change"}}, "known_limit": "Against 12 measured cases on GaN and SiC, ten of this method's conduction edges were within about 0.8 eV, as often high as low. MgO's was about 3 eV too low, and that of an oxide of Al and Ti 1.5 eV too high. So a change in the barrier for electrons between insulators was no better than predicting none.", "caveats": ["By our own rule, a cell is partly crystallised if its cations' strongest Bragg peak is over half a perfect crystal's. Glassy ones have 0.15 to 0.4 of it, and some lie between.", "The hybrid's gaps of these glasses can miss those of real films by about 2 eV either way. Silica's is 9.9 eV against a measured 8.9 (Afanas'ev and Stesmans, 2000), and MgO's barriers on GaN are 2.3 eV for holes and 0.1 for electrons, against a measured 1.2 and 2.8 (Supardan and colleagues, 2019)."], "quench_ps": 13.8, "partly_crystallised": true, "strongest_bragg_peak_of_the_cations": 0.641, "barriers_ev": {"electrons": 1.469, "holes": 1.188}, "r2scan_gap_at_one_k_point_ev": 2.25, "largest_force_left_ev_angstrom": 0.124, "structure_from_learned_potential": {"lattice_angstrom": [[9.567, 5.524, 0.0], [-9.567, 5.524, 0.0], [0.0, 0.0, 44.721]], "sites_fractional": [["Ga", 0.0049, 0.5047, 0.6262], ["Ga", 0.1712, 0.8377, 0.6277], ["Ga", 0.0064, 0.006, 0.6269], ["Ga", 0.1734, 0.3382, 0.6271], ["Ga", 0.3362, 0.6686, 0.628], ["Ga", 0.3382, 0.1706, 0.6282], ["Ga", 0.5035, 0.5018, 0.6287], ["Ga", 0.6692, 0.8374, 0.6259], ["Ga", 0.5027, 0.0026, 0.6283], ["Ga", 0.6699, 0.3358, 0.6276], ["Ga", 0.8364, 0.6688, 0.6251], ["Ga", 0.8398, 0.1713, 0.6272], ["N", 0.1713, 0.6709, 0.6129], ["N", 0.3377, 0.0044, 0.6133], ["N", 0.1727, 0.1715, 0.6131], ["N", 0.3386, 0.5042, 0.6132], ["N", 0.501, 0.836, 0.6132], ["N", 0.5039, 0.3358, 0.6134], ["N", 0.6677, 0.6684, 0.6129], ["N", 0.8383, 0.0042, 0.6128], ["N", 0.6699, 0.1687, 0.6137], ["N", 0.8361, 0.5007, 0.6126], ["N", 0.0048, 0.8376, 0.6129], ["N", 0.0065, 0.3383, 0.6128], ["Ga", 0.1676, 0.6675, 0.5694], ["Ga", 0.3341, 0.0008, 0.5697], ["Ga", 0.1678, 0.1674, 0.5694], ["Ga", 0.3342, 0.5007, 0.5696], ["Ga", 0.4996, 0.8337, 0.5695], ["Ga", 0.5003, 0.3336, 0.5697], ["Ga", 0.666, 0.6663, 0.5692], ["Ga", 0.8342, 0.0008, 0.5692], ["Ga", 0.6668, 0.1667, 0.5697], ["Ga", 0.8334, 0.4994, 0.569], ["Ga", 0.0012, 0.8343, 0.5692], ["Ga", 0.001, 0.3339, 0.5692], ["N", 0.0, 0.5, 0.555], ["N", 0.1667, 0.8333, 0.555], ["N", 0.0, 0.0, 0.555], ["N", 0.1667, 0.3333, 0.555], ["N", 0.3333, 0.6667, 0.555], ["N", 0.3333, 0.1667, 0.555], ["N", 0.5, 0.5, 0.555], ["N", 0.6667, 0.8333, 0.555], ["N", 0.5, 0.0, 0.555], ["N", 0.6667, 0.3333, 0.555], ["N", 0.8333, 0.6667, 0.555], ["N", 0.8333, 0.1667, 0.555], ["Ga", 0.0, 0.5, 0.5112], ["Ga", 0.1667, 0.8333, 0.5112], ["Ga", 0.0, 0.0, 0.5112], ["Ga", 0.1667, 0.3333, 0.5112], ["Ga", 0.3333, 0.6667, 0.5112], ["Ga", 0.3333, 0.1667, 0.5112], ["Ga", 0.5, 0.5, 0.5112], ["Ga", 0.6667, 0.8333, 0.5112], ["Ga", 0.5, 0.0, 0.5112], ["Ga", 0.6667, 0.3333, 0.5112], ["Ga", 0.8333, 0.6667, 0.5112], ["Ga", 0.8333, 0.1667, 0.5112], ["N", 0.1667, 0.6667, 0.4969], ["N", 0.3333, 1.0, 0.4969], ["N", 0.1667, 0.1667, 0.4969], ["N", 0.3333, 0.5, 0.4969], ["N", 0.5, 0.8333, 0.4969], ["N", 0.5, 0.3333, 0.4969], ["N", 0.6667, 0.6667, 0.4969], ["N", 0.8333, 1.0, 0.4969], ["N", 0.6667, 0.1667, 0.4969], ["N", 0.8333, 0.5, 0.4969], ["N", 0.0, 0.8333, 0.4969], ["N", 1.0, 0.3333, 0.4969], ["Ga", 0.1667, 0.6667, 0.4532], ["Ga", 0.3333, 1.0, 0.4532], ["Ga", 0.1667, 0.1667, 0.4532], ["Ga", 0.3333, 0.5, 0.4532], ["Ga", 0.5, 0.8333, 0.4532], ["Ga", 0.5, 0.3333, 0.4532], ["Ga", 0.6667, 0.6667, 0.4532], ["Ga", 0.8333, 1.0, 0.4532], ["Ga", 0.6667, 0.1667, 0.4532], ["Ga", 0.8333, 0.5, 0.4532], ["Ga", 0.0, 0.8333, 0.4532], ["Ga", 1.0, 0.3333, 0.4532], ["N", 0.0, 0.5, 0.4388], ["N", 0.1667, 0.8333, 0.4388], ["N", 0.0, 0.0, 0.4388], ["N", 0.1667, 0.3333, 0.4388], ["N", 0.3333, 0.6667, 0.4388], ["N", 0.3333, 0.1667, 0.4388], ["N", 0.5, 0.5, 0.4388], ["N", 0.6667, 0.8333, 0.4388], ["N", 0.5, 0.0, 0.4388], ["N", 0.6667, 0.3333, 0.4388], ["N", 0.8333, 0.6667, 0.4388], ["N", 0.8333, 0.1667, 0.4388], ["Ga", 0.0, 0.5, 0.3951], ["Ga", 0.1667, 0.8333, 0.3951], ["Ga", 0.0, 0.0, 0.3951], ["Ga", 0.1667, 0.3333, 0.3951], ["Ga", 0.3333, 0.6667, 0.3951], ["Ga", 0.3333, 0.1667, 0.3951], ["Ga", 0.5, 0.5, 0.3951], ["Ga", 0.6667, 0.8333, 0.3951], ["Ga", 0.5, 0.0, 0.3951], ["Ga", 0.6667, 0.3333, 0.3951], ["Ga", 0.8333, 0.6667, 0.3951], ["Ga", 0.8333, 0.1667, 0.3951], ["N", 0.1667, 0.6667, 0.3808], ["N", 0.3333, 1.0, 0.3808], ["N", 0.1667, 0.1667, 0.3808], ["N", 0.3333, 0.5, 0.3808], ["N", 0.5, 0.8333, 0.3808], ["N", 0.5, 0.3333, 0.3808], ["N", 0.6667, 0.6667, 0.3808], ["N", 0.8333, 1.0, 0.3808], ["N", 0.6667, 0.1667, 0.3808], ["N", 0.8333, 0.5, 0.3808], ["N", 0.0, 0.8333, 0.3808], ["N", 1.0, 0.3333, 0.3808], ["H", 0.3333, 1.0, 0.358], ["H", 0.1667, 0.1667, 0.358], ["H", 0.3333, 0.5, 0.358], ["H", 0.5, 0.8333, 0.358], ["H", 0.6667, 0.6667, 0.358], ["H", 0.6667, 0.1667, 0.358], ["H", 0.8333, 0.5, 0.358], ["H", 0.0, 0.8333, 0.358], ["H", 1.0, 0.3333, 0.358], ["Ga", 0.9997, 0.4962, 0.0087], ["Ga", 0.1708, 0.8402, 1.0], ["Ga", 0.9959, 0.9889, 0.001], ["Ga", 0.1706, 0.3325, 0.9972], ["Ga", 0.3332, 0.6645, 0.9985], ["Ga", 0.336, 0.1684, 0.999], ["Ga", 0.5018, 0.5031, 0.9986], ["Ga", 0.6719, 0.8312, 0.9975], ["Ga", 0.5025, 0.0036, 0.9977], ["Ga", 0.6695, 0.3291, 0.9982], ["Ga", 0.8478, 0.6608, 0.0004], ["Ga", 0.8376, 0.161, 0.9992], ["N", 0.1674, 0.6671, 0.0136], ["N", 0.3387, 0.0034, 0.0144], ["N", 0.1653, 0.164, 0.0129], ["N", 0.3333, 0.4995, 0.0137], ["N", 0.5013, 0.8323, 0.012], ["N", 0.5044, 0.3358, 0.0131], ["N", 0.6754, 0.665, 0.0125], ["N", 0.8324, 0.9951, 0.015], ["N", 0.6709, 0.1644, 0.0135], ["N", 0.831, 0.4903, 0.0163], ["N", 0.0047, 0.83, 0.0162], ["N", 0.0047, 0.3308, 0.0142], ["Ga", 0.1691, 0.6691, 0.0586], ["Ga", 0.3349, 0.0013, 0.0578], ["Ga", 0.1668, 0.1663, 0.0571], ["Ga", 0.3333, 0.4997, 0.0574], ["Ga", 0.501, 0.834, 0.0567], ["Ga", 0.5007, 0.3339, 0.0571], ["Ga", 0.6677, 0.6668, 0.0569], ["Ga", 0.8326, 0.9987, 0.058], ["Ga", 0.667, 0.1663, 0.0572], ["Ga", 0.8307, 0.4987, 0.0595], ["Ga", 0.0007, 0.8331, 0.0588], ["Ga", 0.0007, 0.3304, 0.0586], ["N", 0.0, 0.5, 0.0724], ["N", 0.1667, 0.8333, 0.0724], ["N", 0.0, 0.0, 0.0724], ["N", 0.1667, 0.3333, 0.0724], ["N", 0.3333, 0.6667, 0.0724], ["N", 0.3333, 0.1667, 0.0724], ["N", 0.5, 0.5, 0.0724], ["N", 0.6667, 0.8333, 0.0724], ["N", 0.5, 0.0, 0.0724], ["N", 0.6667, 0.3333, 0.0724], ["N", 0.8333, 0.6667, 0.0724], ["N", 0.8333, 0.1667, 0.0724], ["Ga", 0.0, 0.5, 0.1161], ["Ga", 0.1667, 0.8333, 0.1161], ["Ga", 0.0, 0.0, 0.1161], ["Ga", 0.1667, 0.3333, 0.1161], ["Ga", 0.3333, 0.6667, 0.1161], ["Ga", 0.3333, 0.1667, 0.1161], ["Ga", 0.5, 0.5, 0.1161], ["Ga", 0.6667, 0.8333, 0.1161], ["Ga", 0.5, 0.0, 0.1161], ["Ga", 0.6667, 0.3333, 0.1161], ["Ga", 0.8333, 0.6667, 0.1161], ["Ga", 0.8333, 0.1667, 0.1161], ["N", 0.1667, 0.6667, 0.1305], ["N", 0.3333, 1.0, 0.1305], ["N", 0.1667, 0.1667, 0.1305], ["N", 0.3333, 0.5, 0.1305], ["N", 0.5, 0.8333, 0.1305], ["N", 0.5, 0.3333, 0.1305], ["N", 0.6667, 0.6667, 0.1305], ["N", 0.8333, 1.0, 0.1305], ["N", 0.6667, 0.1667, 0.1305], ["N", 0.8333, 0.5, 0.1305], ["N", 0.0, 0.8333, 0.1305], ["N", 1.0, 0.3333, 0.1305], ["Ga", 0.1667, 0.6667, 0.1742], ["Ga", 0.3333, 1.0, 0.1742], ["Ga", 0.1667, 0.1667, 0.1742], ["Ga", 0.3333, 0.5, 0.1742], ["Ga", 0.5, 0.8333, 0.1742], ["Ga", 0.5, 0.3333, 0.1742], ["Ga", 0.6667, 0.6667, 0.1742], ["Ga", 0.8333, 1.0, 0.1742], ["Ga", 0.6667, 0.1667, 0.1742], ["Ga", 0.8333, 0.5, 0.1742], ["Ga", 0.0, 0.8333, 0.1742], ["Ga", 1.0, 0.3333, 0.1742], ["N", 0.0, 0.5, 0.1885], ["N", 0.1667, 0.8333, 0.1885], ["N", 0.0, 0.0, 0.1885], ["N", 0.1667, 0.3333, 0.1885], ["N", 0.3333, 0.6667, 0.1885], ["N", 0.3333, 0.1667, 0.1885], ["N", 0.5, 0.5, 0.1885], ["N", 0.6667, 0.8333, 0.1885], ["N", 0.5, 0.0, 0.1885], ["N", 0.6667, 0.3333, 0.1885], ["N", 0.8333, 0.6667, 0.1885], ["N", 0.8333, 0.1667, 0.1885], ["Ga", 0.0, 0.5, 0.2323], ["Ga", 0.1667, 0.8333, 0.2323], ["Ga", 0.0, 0.0, 0.2323], ["Ga", 0.1667, 0.3333, 0.2323], ["Ga", 0.3333, 0.6667, 0.2323], ["Ga", 0.3333, 0.1667, 0.2323], ["Ga", 0.5, 0.5, 0.2323], ["Ga", 0.6667, 0.8333, 0.2323], ["Ga", 0.5, 0.0, 0.2323], ["Ga", 0.6667, 0.3333, 0.2323], ["Ga", 0.8333, 0.6667, 0.2323], ["Ga", 0.8333, 0.1667, 0.2323], ["N", 0.1667, 0.6667, 0.2466], ["N", 0.3333, 1.0, 0.2466], ["N", 0.1667, 0.1667, 0.2466], ["N", 0.3333, 0.5, 0.2466], ["N", 0.5, 0.8333, 0.2466], ["N", 0.5, 0.3333, 0.2466], ["N", 0.6667, 0.6667, 0.2466], ["N", 0.8333, 1.0, 0.2466], ["N", 0.6667, 0.1667, 0.2466], ["N", 0.8333, 0.5, 0.2466], ["N", 0.0, 0.8333, 0.2466], ["N", 1.0, 0.3333, 0.2466], ["H", 0.3333, 1.0, 0.2694], ["H", 0.1667, 0.1667, 0.2694], ["H", 0.3333, 0.5, 0.2694], ["H", 0.5, 0.8333, 0.2694], ["H", 0.6667, 0.6667, 0.2694], ["H", 0.6667, 0.1667, 0.2694], ["H", 0.8333, 0.5, 0.2694], ["H", 0.0, 0.8333, 0.2694], ["H", 1.0, 0.3333, 0.2694], ["O", 0.342, 0.3298, 0.7197], ["O", 0.4739, 0.1769, 0.9009], ["O", 0.8568, 0.199, 0.6678], ["O", 0.5014, 0.163, 0.7198], ["O", 0.3296, 0.8404, 0.7831], ["Sc", 0.5144, 0.3456, 0.698], ["O", 0.9351, 0.3957, 0.8298], ["Y", 0.837, 0.4899, 0.7595], ["O", 0.8912, 0.888, 0.8986], ["O", 0.1765, 0.2837, 0.7827], ["O", 0.5061, 0.0047, 0.6703], ["O", 0.1784, 0.3404, 0.6691], ["O", 0.1369, 0.0179, 0.7862], ["Y", 0.5147, 0.7776, 0.8141], ["O", 0.3381, 0.1678, 0.6702], ["O", 0.9709, 0.7056, 0.7868], ["Y", 0.8136, 0.7489, 0.9358], ["Y", 0.691, 0.1762, 0.6979], ["Y", 0.01, 0.3388, 0.871], ["O", 0.3265, 0.8288, 0.7212], ["O", 0.4607, 0.875, 0.8492], ["O", 0.8731, 0.8903, 0.7356], ["O", 0.3456, 0.1775, 0.9579], ["Sc", 0.7737, 0.2015, 0.8138], ["O", 0.5058, 0.6504, 0.7227], ["Y", 0.0395, 0.8577, 0.7504], ["O", 0.44, 0.3824, 0.7801], ["Y", 0.0394, 0.1209, 0.9334], ["Sc", 0.5645, 0.3267, 0.8069], ["O", 0.6976, 0.5311, 0.7897], ["Sc", 0.5158, 0.5687, 0.8727], ["O", 0.9054, 0.1476, 0.78], ["O", 0.6743, 0.345, 0.6698], ["O", 0.9747, 0.6865, 0.9029], ["O", 0.1778, 0.0527, 0.9046], ["O", 0.3003, 0.8393, 0.9052], ["Y", 0.5134, 0.0462, 0.7632], ["Sc", 0.5623, 0.5769, 0.7615], ["O", 0.1707, 0.2608, 0.8426], ["O", 0.6741, 0.8469, 0.6671], ["O", 0.6857, 0.7698, 0.7828], ["Y", 0.8387, 0.8376, 0.6893], ["O", 0.874, 0.125, 0.8391], ["Sc", 0.3057, 0.7051, 0.8721], ["Y", 0.5058, 0.8419, 0.933], ["O", 0.6655, 0.5486, 0.9012], ["O", 0.1865, 0.5216, 0.7198], ["O", 0.6362, 0.9916, 0.7922], ["O", 0.1658, 0.745, 0.8415], ["Y", 0.3159, 0.2177, 0.8717], ["O", 0.6533, 1.0, 0.7293], ["O", 0.202, 0.0396, 0.7239], ["Sc", 0.3243, 0.4214, 0.8143], ["Y", 0.0613, 0.8683, 0.8735], ["Sc", 0.0146, 0.5969, 0.8187], ["O", 0.471, 0.3972, 0.8404], ["O", 0.6659, 0.8173, 0.9561], ["Y", 0.1142, 0.667, 0.9342], ["O", 0.3346, 0.6613, 0.6699], ["O", 0.1936, 0.8425, 0.6687], ["O", 0.3889, 0.5994, 0.7809], ["Sc", 0.1629, 0.1673, 0.6957], ["O", 0.8656, 0.1614, 0.9592], ["O", 0.68, 0.3304, 0.957], ["O", 0.0147, 0.0124, 0.6684], ["O", 0.5063, 0.0186, 0.9558], ["O", 0.868, 0.3653, 0.7189], ["O", 0.6999, 0.2786, 0.7791], ["O", 0.3715, 0.3958, 0.901], ["O", 0.4808, 0.5065, 0.9576], ["Sc", 0.017, 0.3505, 0.6922], ["O", 0.358, 0.5813, 0.8427], ["Sc", 0.2622, 0.6566, 0.76], ["Y", 0.5225, 0.3608, 0.9334], ["O", 0.4562, 0.6775, 0.8996], ["Sc", 0.3222, 0.0182, 0.932], ["Sc", 0.2888, 0.1977, 0.7626], ["O", 0.4886, 0.4806, 0.6696], ["Sc", 0.252, 0.9393, 0.8106], ["O", 0.0431, 0.2237, 0.721], ["Sc", 0.8015, 0.721, 0.8168], ["Sc", 0.3138, 0.4987, 0.9307], ["Sc", 0.3345, 0.0062, 0.6953], ["Sc", 0.5004, 0.0547, 0.8681], ["O", 0.687, 0.493, 0.7232], ["O", 0.8693, 0.6212, 0.8441], ["O", 0.9004, 0.6435, 0.9621], ["Y", 0.5118, 0.8262, 0.698], ["O", 0.6296, 0.0125, 0.8975], ["O", 0.997, 0.6701, 0.7201], ["O", 0.8381, 0.6672, 0.6662], ["O", 0.8455, 0.3673, 0.895], ["O", 0.011, 0.5174, 0.6682], ["Y", 0.7411, 0.1985, 0.9283], ["Sc", 0.1661, 0.6799, 0.6947], ["Sc", 0.0302, 0.1127, 0.8145], ["O", 0.1657, 0.5293, 0.8994], ["O", 0.0689, 0.5161, 0.7751], ["Sc", 0.0483, 0.3213, 0.7594], ["O", 0.1708, 0.3343, 0.9555], ["O", 0.195, 0.8579, 0.9594], ["Sc", 0.8175, 0.5226, 0.8833], ["O", 0.9654, 0.9438, 0.9613], ["O", 0.6144, 0.2019, 0.8373], ["O", 0.4044, 0.1307, 0.7881], ["O", 0.3111, 0.6585, 0.9566], ["O", 0.9561, 0.9179, 0.8342], ["Sc", 0.7636, 0.9628, 0.7619], ["Y", 0.782, 0.9627, 0.8726], ["Sc", 0.8417, 0.5224, 0.692], ["O", 0.658, 0.7388, 0.8454], ["O", 0.2982, 0.0305, 0.8495], ["O", 0.9271, 0.1609, 0.8994], ["Sc", 0.3482, 0.4987, 0.6974]]}, "structure_after_r2scan": {"lattice_angstrom": [[9.567, 5.524, 0.0], [-9.567, 5.524, 0.0], [0.0, 0.0, 44.721]], "sites_fractional": [["Ga", 0.0017, 0.5031, 0.6264], ["Ga", 0.1682, 0.8362, 0.6278], ["Ga", 0.003, 0.0035, 0.6275], ["Ga", 0.1701, 0.3364, 0.6274], ["Ga", 0.3327, 0.6665, 0.6283], ["Ga", 0.3347, 0.169, 0.6284], ["Ga", 0.5004, 0.5003, 0.629], ["Ga", 0.6664, 0.836, 0.6265], ["Ga", 0.4995, 0.0011, 0.6285], ["Ga", 0.6666, 0.3341, 0.6277], ["Ga", 0.8336, 0.6675, 0.6254], ["Ga", 0.8366, 0.1695, 0.6274], ["N", 0.1685, 0.6695, 0.6132], ["N", 0.3349, 0.0032, 0.6135], ["N", 0.1692, 0.1695, 0.6134], ["N", 0.3356, 0.5025, 0.6134], ["N", 0.4982, 0.8345, 0.6136], ["N", 0.5009, 0.3345, 0.6136], ["N", 0.6651, 0.6673, 0.6132], ["N", 0.8355, 0.0026, 0.6131], ["N", 0.6671, 0.1673, 0.6138], ["N", 0.8333, 0.4994, 0.6128], ["N", 0.0021, 0.8361, 0.6131], ["N", 0.0035, 0.3368, 0.6131], ["Ga", 0.1674, 0.6673, 0.5695], ["Ga", 0.3338, 0.0007, 0.5698], ["Ga", 0.1673, 0.1671, 0.5696], ["Ga", 0.3339, 0.5005, 0.5697], ["Ga", 0.4993, 0.8335, 0.5697], ["Ga", 0.4999, 0.3335, 0.5698], ["Ga", 0.6656, 0.6662, 0.5695], ["Ga", 0.8339, 0.0005, 0.5694], ["Ga", 0.6664, 0.1666, 0.5698], ["Ga", 0.8331, 0.4994, 0.5691], ["Ga", 0.0008, 0.8341, 0.5694], ["Ga", 0.0007, 0.3337, 0.5694], ["N", 0.0, 0.5, 0.555], ["N", 0.1667, 0.8333, 0.555], ["N", 0.0, 0.0, 0.555], ["N", 0.1667, 0.3333, 0.555], ["N", 0.3333, 0.6667, 0.555], ["N", 0.3333, 0.1667, 0.555], ["N", 0.5, 0.5, 0.555], ["N", 0.6667, 0.8333, 0.555], ["N", 0.5, 0.0, 0.555], ["N", 0.6667, 0.3333, 0.555], ["N", 0.8333, 0.6667, 0.555], ["N", 0.8333, 0.1667, 0.555], ["Ga", 0.0, 0.5, 0.5112], ["Ga", 0.1667, 0.8333, 0.5112], ["Ga", 0.0, 0.0, 0.5112], ["Ga", 0.1667, 0.3333, 0.5112], ["Ga", 0.3333, 0.6667, 0.5112], ["Ga", 0.3333, 0.1667, 0.5112], ["Ga", 0.5, 0.5, 0.5112], ["Ga", 0.6667, 0.8333, 0.5112], ["Ga", 0.5, 0.0, 0.5112], ["Ga", 0.6667, 0.3333, 0.5112], ["Ga", 0.8333, 0.6667, 0.5112], ["Ga", 0.8333, 0.1667, 0.5112], ["N", 0.1667, 0.6667, 0.4969], ["N", 0.3333, 1.0, 0.4969], ["N", 0.1667, 0.1667, 0.4969], ["N", 0.3333, 0.5, 0.4969], ["N", 0.5, 0.8333, 0.4969], ["N", 0.5, 0.3333, 0.4969], ["N", 0.6667, 0.6667, 0.4969], ["N", 0.8333, 1.0, 0.4969], ["N", 0.6667, 0.1667, 0.4969], ["N", 0.8333, 0.5, 0.4969], ["N", 0.0, 0.8333, 0.4969], ["N", 1.0, 0.3333, 0.4969], ["Ga", 0.1667, 0.6667, 0.4532], ["Ga", 0.3333, 1.0, 0.4532], ["Ga", 0.1667, 0.1667, 0.4532], ["Ga", 0.3333, 0.5, 0.4532], ["Ga", 0.5, 0.8333, 0.4532], ["Ga", 0.5, 0.3333, 0.4532], ["Ga", 0.6667, 0.6667, 0.4532], ["Ga", 0.8333, 1.0, 0.4532], ["Ga", 0.6667, 0.1667, 0.4532], ["Ga", 0.8333, 0.5, 0.4532], ["Ga", 0.0, 0.8333, 0.4532], ["Ga", 1.0, 0.3333, 0.4532], ["N", 0.0, 0.5, 0.4388], ["N", 0.1667, 0.8333, 0.4388], ["N", 0.0, 0.0, 0.4388], ["N", 0.1667, 0.3333, 0.4388], ["N", 0.3333, 0.6667, 0.4388], ["N", 0.3333, 0.1667, 0.4388], ["N", 0.5, 0.5, 0.4388], ["N", 0.6667, 0.8333, 0.4388], ["N", 0.5, 0.0, 0.4388], ["N", 0.6667, 0.3333, 0.4388], ["N", 0.8333, 0.6667, 0.4388], ["N", 0.8333, 0.1667, 0.4388], ["Ga", 0.0, 0.5, 0.3951], ["Ga", 0.1667, 0.8333, 0.3951], ["Ga", 0.0, 0.0, 0.3951], ["Ga", 0.1667, 0.3333, 0.3951], ["Ga", 0.3333, 0.6667, 0.3951], ["Ga", 0.3333, 0.1667, 0.3951], ["Ga", 0.5, 0.5, 0.3951], ["Ga", 0.6667, 0.8333, 0.3951], ["Ga", 0.5, 0.0, 0.3951], ["Ga", 0.6667, 0.3333, 0.3951], ["Ga", 0.8333, 0.6667, 0.3951], ["Ga", 0.8333, 0.1667, 0.3951], ["N", 0.1667, 0.6667, 0.3808], ["N", 0.3333, 1.0, 0.3808], ["N", 0.1667, 0.1667, 0.3808], ["N", 0.3333, 0.5, 0.3808], ["N", 0.5, 0.8333, 0.3808], ["N", 0.5, 0.3333, 0.3808], ["N", 0.6667, 0.6667, 0.3808], ["N", 0.8333, 1.0, 0.3808], ["N", 0.6667, 0.1667, 0.3808], ["N", 0.8333, 0.5, 0.3808], ["N", 0.0, 0.8333, 0.3808], ["N", 1.0, 0.3333, 0.3808], ["H", 0.3333, 1.0, 0.358], ["H", 0.1667, 0.1667, 0.358], ["H", 0.3333, 0.5, 0.358], ["H", 0.5, 0.8333, 0.358], ["H", 0.6667, 0.6667, 0.358], ["H", 0.6667, 0.1667, 0.358], ["H", 0.8333, 0.5, 0.358], ["H", 0.0, 0.8333, 0.358], ["H", 1.0, 0.3333, 0.358], ["Ga", 0.9965, 0.4966, 0.0086], ["Ga", 0.167, 0.8394, 0.0001], ["Ga", 0.9918, 0.9885, 0.0009], ["Ga", 0.1661, 0.3314, 0.9973], ["Ga", 0.3288, 0.6638, 0.9986], ["Ga", 0.332, 0.1679, 0.9992], ["Ga", 0.4973, 0.5025, 0.9987], ["Ga", 0.6675, 0.8318, 0.9974], ["Ga", 0.4985, 0.0038, 0.9978], ["Ga", 0.6656, 0.3297, 0.9983], ["Ga", 0.8431, 0.6611, 0.0005], ["Ga", 0.8328, 0.1613, 0.9993], ["N", 0.1645, 0.6676, 0.014], ["N", 0.3351, 0.0032, 0.0145], ["N", 0.1616, 0.1633, 0.013], ["N", 0.3293, 0.499, 0.0138], ["N", 0.4974, 0.8323, 0.0121], ["N", 0.5005, 0.3356, 0.0133], ["N", 0.6714, 0.6654, 0.0125], ["N", 0.8288, 0.9953, 0.0149], ["N", 0.6669, 0.1649, 0.0136], ["N", 0.8281, 0.491, 0.0163], ["N", 0.0013, 0.83, 0.0162], ["N", 0.001, 0.3309, 0.0142], ["Ga", 0.1687, 0.6691, 0.0585], ["Ga", 0.3345, 0.0013, 0.0577], ["Ga", 0.1662, 0.1662, 0.057], ["Ga", 0.3327, 0.4996, 0.0573], ["Ga", 0.5004, 0.8341, 0.0565], ["Ga", 0.5002, 0.3339, 0.057], ["Ga", 0.6672, 0.6669, 0.0568], ["Ga", 0.8321, 0.9987, 0.0578], ["Ga", 0.6663, 0.1663, 0.0571], ["Ga", 0.8302, 0.4987, 0.0594], ["Ga", 0.0003, 0.8333, 0.0587], ["Ga", 0.0004, 0.3305, 0.0584], ["N", 0.0, 0.5, 0.0724], ["N", 0.1667, 0.8333, 0.0724], ["N", 0.0, 0.0, 0.0724], ["N", 0.1667, 0.3333, 0.0724], ["N", 0.3333, 0.6667, 0.0724], ["N", 0.3333, 0.1667, 0.0724], ["N", 0.5, 0.5, 0.0724], ["N", 0.6667, 0.8333, 0.0724], ["N", 0.5, 0.0, 0.0724], ["N", 0.6667, 0.3333, 0.0724], ["N", 0.8333, 0.6667, 0.0724], ["N", 0.8333, 0.1667, 0.0724], ["Ga", 0.0, 0.5, 0.1161], ["Ga", 0.1667, 0.8333, 0.1161], ["Ga", 0.0, 0.0, 0.1161], ["Ga", 0.1667, 0.3333, 0.1161], ["Ga", 0.3333, 0.6667, 0.1161], ["Ga", 0.3333, 0.1667, 0.1161], ["Ga", 0.5, 0.5, 0.1161], ["Ga", 0.6667, 0.8333, 0.1161], ["Ga", 0.5, 0.0, 0.1161], ["Ga", 0.6667, 0.3333, 0.1161], ["Ga", 0.8333, 0.6667, 0.1161], ["Ga", 0.8333, 0.1667, 0.1161], ["N", 0.1667, 0.6667, 0.1305], ["N", 0.3333, 1.0, 0.1305], ["N", 0.1667, 0.1667, 0.1305], ["N", 0.3333, 0.5, 0.1305], ["N", 0.5, 0.8333, 0.1305], ["N", 0.5, 0.3333, 0.1305], ["N", 0.6667, 0.6667, 0.1305], ["N", 0.8333, 1.0, 0.1305], ["N", 0.6667, 0.1667, 0.1305], ["N", 0.8333, 0.5, 0.1305], ["N", 0.0, 0.8333, 0.1305], ["N", 1.0, 0.3333, 0.1305], ["Ga", 0.1667, 0.6667, 0.1742], ["Ga", 0.3333, 1.0, 0.1742], ["Ga", 0.1667, 0.1667, 0.1742], ["Ga", 0.3333, 0.5, 0.1742], ["Ga", 0.5, 0.8333, 0.1742], ["Ga", 0.5, 0.3333, 0.1742], ["Ga", 0.6667, 0.6667, 0.1742], ["Ga", 0.8333, 1.0, 0.1742], ["Ga", 0.6667, 0.1667, 0.1742], ["Ga", 0.8333, 0.5, 0.1742], ["Ga", 0.0, 0.8333, 0.1742], ["Ga", 1.0, 0.3333, 0.1742], ["N", 0.0, 0.5, 0.1885], ["N", 0.1667, 0.8333, 0.1885], ["N", 0.0, 0.0, 0.1885], ["N", 0.1667, 0.3333, 0.1885], ["N", 0.3333, 0.6667, 0.1885], ["N", 0.3333, 0.1667, 0.1885], ["N", 0.5, 0.5, 0.1885], ["N", 0.6667, 0.8333, 0.1885], ["N", 0.5, 0.0, 0.1885], ["N", 0.6667, 0.3333, 0.1885], ["N", 0.8333, 0.6667, 0.1885], ["N", 0.8333, 0.1667, 0.1885], ["Ga", 0.0, 0.5, 0.2323], ["Ga", 0.1667, 0.8333, 0.2323], ["Ga", 0.0, 0.0, 0.2323], ["Ga", 0.1667, 0.3333, 0.2323], ["Ga", 0.3333, 0.6667, 0.2323], ["Ga", 0.3333, 0.1667, 0.2323], ["Ga", 0.5, 0.5, 0.2323], ["Ga", 0.6667, 0.8333, 0.2323], ["Ga", 0.5, 0.0, 0.2323], ["Ga", 0.6667, 0.3333, 0.2323], ["Ga", 0.8333, 0.6667, 0.2323], ["Ga", 0.8333, 0.1667, 0.2323], ["N", 0.1667, 0.6667, 0.2466], ["N", 0.3333, 1.0, 0.2466], ["N", 0.1667, 0.1667, 0.2466], ["N", 0.3333, 0.5, 0.2466], ["N", 0.5, 0.8333, 0.2466], ["N", 0.5, 0.3333, 0.2466], ["N", 0.6667, 0.6667, 0.2466], ["N", 0.8333, 1.0, 0.2466], ["N", 0.6667, 0.1667, 0.2466], ["N", 0.8333, 0.5, 0.2466], ["N", 0.0, 0.8333, 0.2466], ["N", 1.0, 0.3333, 0.2466], ["H", 0.3333, 1.0, 0.2694], ["H", 0.1667, 0.1667, 0.2694], ["H", 0.3333, 0.5, 0.2694], ["H", 0.5, 0.8333, 0.2694], ["H", 0.6667, 0.6667, 0.2694], ["H", 0.6667, 0.1667, 0.2694], ["H", 0.8333, 0.5, 0.2694], ["H", 0.0, 0.8333, 0.2694], ["H", 1.0, 0.3333, 0.2694], ["O", 0.3351, 0.3287, 0.7199], ["O", 0.463, 0.1745, 0.9011], ["O", 0.8491, 0.1952, 0.6681], ["O", 0.4935, 0.1607, 0.7198], ["O", 0.3146, 0.8366, 0.7832], ["Sc", 0.5071, 0.343, 0.6979], ["O", 0.9192, 0.3954, 0.8304], ["Y", 0.8244, 0.4879, 0.7593], ["O", 0.8799, 0.8912, 0.899], ["O", 0.1622, 0.2818, 0.783], ["O", 0.4991, 0.0026, 0.6705], ["O", 0.1716, 0.3379, 0.6693], ["O", 0.1242, 0.0157, 0.7866], ["Y", 0.5014, 0.7756, 0.8141], ["O", 0.3313, 0.1662, 0.6704], ["O", 0.9577, 0.7041, 0.7869], ["Y", 0.8034, 0.7473, 0.9354], ["Y", 0.6829, 0.1728, 0.6979], ["Y", 0.9974, 0.3384, 0.8709], ["O", 0.3178, 0.8273, 0.7213], ["O", 0.4486, 0.8722, 0.8495], ["O", 0.8632, 0.8861, 0.7366], ["O", 0.3399, 0.1762, 0.9582], ["Sc", 0.7603, 0.2006, 0.8136], ["O", 0.4955, 0.649, 0.7232], ["Y", 0.0316, 0.8556, 0.7505], ["O", 0.4256, 0.3788, 0.7806], ["Y", 0.0252, 0.1175, 0.9327], ["Sc", 0.5517, 0.3249, 0.8066], ["O", 0.684, 0.5292, 0.7897], ["Sc", 0.5042, 0.5665, 0.8727], ["O", 0.8919, 0.1467, 0.78], ["O", 0.6678, 0.3416, 0.6699], ["O", 0.9635, 0.6886, 0.903], ["O", 0.1668, 0.0506, 0.9048], ["O", 0.2925, 0.8373, 0.9056], ["Y", 0.4998, 0.0426, 0.7629], ["Sc", 0.5454, 0.5758, 0.7623], ["O", 0.1582, 0.2581, 0.8431], ["O", 0.6679, 0.8442, 0.6677], ["O", 0.6708, 0.7677, 0.7833], ["Y", 0.8306, 0.8329, 0.6902], ["O", 0.8626, 0.1272, 0.8392], ["Sc", 0.2936, 0.7019, 0.872], ["Y", 0.4944, 0.8405, 0.9326], ["O", 0.6553, 0.548, 0.9012], ["O", 0.1771, 0.5184, 0.7201], ["O", 0.623, 0.9896, 0.7924], ["O", 0.1525, 0.7422, 0.842], ["Y", 0.3045, 0.2154, 0.8718], ["O", 0.6419, 0.9966, 0.7296], ["O", 0.1951, 0.0389, 0.7244], ["Sc", 0.3103, 0.418, 0.8149], ["Y", 0.0466, 0.868, 0.873], ["Sc", 0.0019, 0.5958, 0.8186], ["O", 0.4582, 0.3942, 0.8406], ["O", 0.6554, 0.8158, 0.9562], ["Y", 0.1037, 0.6659, 0.9334], ["O", 0.3273, 0.6586, 0.6702], ["O", 0.1866, 0.8404, 0.6688], ["O", 0.3753, 0.5964, 0.7814], ["Sc", 0.1555, 0.165, 0.6956], ["O", 0.8553, 0.1608, 0.9592], ["O", 0.6721, 0.3297, 0.9572], ["O", 0.0072, 0.0077, 0.6691], ["O", 0.4989, 0.0177, 0.9561], ["O", 0.8611, 0.3606, 0.7193], ["O", 0.6872, 0.2776, 0.7791], ["O", 0.3617, 0.3932, 0.9013], ["O", 0.4737, 0.5047, 0.9578], ["Sc", 0.0093, 0.3469, 0.692], ["O", 0.3452, 0.5781, 0.8432], ["Sc", 0.2489, 0.653, 0.7599], ["Y", 0.5142, 0.3593, 0.933], ["O", 0.4453, 0.6746, 0.8998], ["Sc", 0.3118, 0.0166, 0.9319], ["Sc", 0.2756, 0.1958, 0.7627], ["O", 0.4823, 0.4795, 0.6699], ["Sc", 0.2398, 0.9376, 0.8107], ["O", 0.0363, 0.2209, 0.7211], ["Sc", 0.7886, 0.7204, 0.8164], ["Sc", 0.3043, 0.4965, 0.9309], ["Sc", 0.3268, 0.0043, 0.6953], ["Sc", 0.4868, 0.0517, 0.8682], ["O", 0.6805, 0.4879, 0.7226], ["O", 0.8579, 0.6232, 0.844], ["O", 0.8917, 0.643, 0.962], ["Y", 0.5035, 0.8241, 0.6979], ["O", 0.617, 0.0105, 0.8975], ["O", 0.9893, 0.6666, 0.7204], ["O", 0.8324, 0.6648, 0.6664], ["O", 0.8377, 0.3713, 0.896], ["O", 0.0046, 0.5141, 0.6684], ["Y", 0.7313, 0.1972, 0.9278], ["Sc", 0.1587, 0.6777, 0.6947], ["Sc", 0.0167, 0.1127, 0.8143], ["O", 0.1551, 0.5281, 0.8999], ["O", 0.0564, 0.5139, 0.7755], ["Sc", 0.035, 0.3195, 0.7589], ["O", 0.1624, 0.3306, 0.9557], ["O", 0.188, 0.8556, 0.9596], ["Sc", 0.8077, 0.5239, 0.883], ["O", 0.9566, 0.9424, 0.9614], ["O", 0.601, 0.1997, 0.8374], ["O", 0.3913, 0.1274, 0.7883], ["O", 0.3017, 0.6558, 0.957], ["O", 0.9409, 0.9184, 0.8344], ["Sc", 0.7513, 0.9605, 0.762], ["Y", 0.7696, 0.9622, 0.872], ["Sc", 0.8352, 0.5184, 0.6919], ["O", 0.6452, 0.7372, 0.8456], ["O", 0.2837, 0.0258, 0.85], ["O", 0.9126, 0.1608, 0.8994], ["Sc", 0.3407, 0.4966, 0.6975]]}, "definitions": "The barrier for holes is the channel's valence edge less the insulator's, and that for electrons is the insulator's conduction edge less the channel's. By our own rule, the glass's valence edge passes over one filled level for every 20 anions, which in oxides usually puts it 0.2 to 0.7 eV under the highest, and with nitrogen can put it further. Its conduction edge passes over up to as many empty levels that are spread over fewer than ten atoms.", "run_times": ["r²SCAN and HSE06 on the channel's crystal (4 atoms): 11 s on 16 vCPUs (Intel Xeon).", "melt, quench and vibrations of the glass with PET-MAD, 6 runs (100 atoms): 2,386 to 2,491 s each on 4 vCPUs (AMD EPYC).", "r²SCAN relaxation of the glass in the DFT code, 6 runs (100 atoms): 140 to 402 s each on 16 vCPUs (AMD EPYC, Intel Xeon).", "levels of the glass in the DFT code, once with HSE06 and twice with dielectric-dependent PBE0, 6 runs (100 atoms): 221 to 456 s each on 16 vCPUs (AMD EPYC, Intel Xeon).", "melt and quench of the insulator on the channel with PET-MAD, 10 runs (282 atoms): 940 to 3,531 s each on 16 vCPUs (AMD EPYC, Intel Xeon).", "r²SCAN relaxation of the stack in the DFT code, 10 runs (372 atoms): 369 to 1,076 s each on 16 vCPUs (AMD EPYC, Intel Xeon)."]}